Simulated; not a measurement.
{"series": "XPS lines: A vacancy of N, in a stack of monoclinic HfO₂(010) between TiN(001) electrodes with 3.7 more O per nm², by its depth", "what_changes": "its depth. The atom with the hole differs too, as each member says", "about": "These values are gathered from the members' own records, and the series may have further members that aren't given here. A pair of members is compared in the methods that have both. The methods disagree on it if two put it in opposite orders, each by more than any stated margin, and it's otherwise too close to tell if one is within that margin. Signs are counted likewise. A percentage is null where the mean size is within the margin. Agreement between methods doesn't show that they're right.", "quantities": [{"quantity": "the change that the defect makes in an atom's Ti 2p binding energy, in eV", "methods_and_checks": ["XPS binding energies by ΔSCF in VASP 6.6.1, with plane waves to 420 eV and PAW potentials, in the meta-GGA r²SCAN, the meta-GGA LAK and the GGA PBEsol, each self-consistent. A binding energy is the total energy with one core electron taken from one atom, less the ground state's, with the atoms held. The valence electrons relax about the hole. The hole is spherical and has no spin, and the other core electrons are frozen, so there are no multiplets, spin–orbit splittings, satellites or widths. The structures were relaxed beforehand in our DFT code's r²SCAN. The runs have the one k-point (¼, ¼, 0), 0.2 eV of Gaussian smearing and no spin. The electron goes to the Fermi level, so the cell stays neutral. The hole's periodic images are removed by this study's own model of a Gaussian charge between grounded plates, with the oxide's calculated optical permittivity. The metal's electrons screen the hole, partly on its own atom, whose gain is counted in the bands within about 1 eV of the Fermi level. Holes are made only in the metal and within about 5.5 Å of it, since in so small a cell a further one and its images can pull the oxide's conduction band down to the Fermi level. The defect has the lowest form that a search found near its site, from starts that were built by rule or proposed by learned potentials. It's named as it was built, and its bonds show what it became. Only a few of the added and near atoms have a hole. Most near ones were picked for a bond to an added atom or for the largest change of their potential in our DFT code, so they aren't typical. The Fermi level sets its charge. Its own images are removed by that model too, with the static permittivity and a charge that is fitted to the far atoms' levels. Each binding energy is calculated as a difference from the same line in a gas, and put on an absolute scale by the measured Ti 2p₃/₂ at 465.4 eV in TiCl₄ (as given in Kahk, Faraday Discuss., 236, 364, 2022). A shift uses no measured value. Against measurements, this study's HSE06 values (r²SCAN's at metals) were off on average by 0.32 eV (28.4%) in 55 shifts of atoms at interfaces or defects (with the right sign in 50 of the 51 of 0.3 eV or more), 0.33 eV (12.1%) in 16 shifts between layers (with the right sign in 16 of the 16 of 0.3 eV or more) and 0.42 eV (42% of a typical shift of 1 eV) in 38 lines counted from another element's or from a metal's Fermi level. Our marks are 25% with nine right signs in ten for each of the first two groups, and 0.5 eV for the third. By those, the first misses. Without GeO₂'s values, whose miss led us to change Ge's PAW file, the first group was 0.29 eV (26.6%) off, and the first misses. 49 more measured values have no calculated one. A measured peak's assignment to a bonding is itself often inferred, and some were measured on another shell, as Ga's and Ge's 3d. As a test of the frozen core, HSE06's shifts between gas molecules were set against all-electron ΔSCF in PySCF: Ti 2p was, in one shift, 0.29 eV (7%) too large. Each value is one atom's, in one small model, and atoms of one bonding differ by a few tenths of an eV in a glass. The core is frozen but for the hole."], "members": [{"member": "a vacancy of N (built at N60), 4.2 Å into the electrode from the electrode's outer plane at interface 1: Ti93, 2.2 Å from the defect's centre, with bonds to five N", "r²SCAN": -0.32, "LAK": -0.31, "PBEsol": -0.31}, {"member": "a vacancy of N (built at N107), in the electrode's outer plane at interface 1: Ti118, 2.2 Å from the defect's centre, with bonds to four N and one O", "r²SCAN": -0.32, "LAK": -0.31, "PBEsol": -0.32}], "agreement": {"margin": 0.1, "all methods": {"on_each_member's_sign": {"agree": 2, "disagree": 0}, "on_each_pair's_order": {"agree": 0, "disagree": 0, "too_close_to_tell": 1}}, "LAK against r²SCAN": {"on_each_member's_sign": {"agree": 2, "disagree": 0}, "on_each_pair's_order": {"agree": 0, "disagree": 0, "too_close_to_tell": 1}, "mean_difference": 0.01, "mean_absolute_difference_as_percent_of_the_mean_size": 3.1, "mean_absolute_difference_in_changes_between_members_as_percent_of_their_mean_size": null}, "PBEsol against r²SCAN": {"on_each_member's_sign": {"agree": 2, "disagree": 0}, "on_each_pair's_order": {"agree": 0, "disagree": 0, "too_close_to_tell": 1}, "mean_difference": 0.005, "mean_absolute_difference_as_percent_of_the_mean_size": 1.6, "mean_absolute_difference_in_changes_between_members_as_percent_of_their_mean_size": null}}}]}